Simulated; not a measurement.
{"material": "amorphous SiO₂/largely crystalline HfO₂ with an oxide layer of 50% P and 50% U", "family": "dipole layers between amorphous silica and largely crystalline hafnia", "design": {"dopant": "U", "codopant": "P", "share": 50}, "added_cations_1e14_per_cm2": {"P": 3.63, "U": 3.63}, "method": "Learned potentials made this structure. NEP89 quenched the two films, and PET-MAD relaxed them, and then, with every mass set to 25 u, melted the middle of the stack at 5000 K, held it at 3200 K for 4.5 ps, cooled it to 1400 K in 9 ps and then to 100 K, and relaxed it. r²SCAN at 500 eV (PAW, Γ point, dipole correction) then relaxed it for up to 12 steps, towards 0.12 eV/Å. Atoms tagged 0 stayed where the potentials put them, and those tagged 2 moved as one body. The undoped stacks' and crystalline oxides' values were calculated beforehand in the DFT code, with the same PAW files. A threshold shift is the vacuum step of a blank, which is the same stack with a layer of HfO₂, less this stack's. In trials with P alone, no chain of bonds joined the silica to the hafnia in 3 of 16 cells. The shift of such a cell is that of two separate faces with the oxide between them, and not of a bonded gate stack.", "check_against_measurements": "This method missed its check: for six elements, differences between mean shifts were 0.32 V off, where 0.25 was allowed and predicting no change gives 0.44. That supports a large change's direction, and not its size. The other quantities are unchecked. No measured shift was compared for P. No measured shift was compared for U.", "limits": "There is no silicon channel, gate metal or fixed charge, and the layer was put at the interface by hand. The potentials have no explicit long-range electrostatics. PET-MAD's energies favour large dipoles more than r²SCAN's do, so it probably exaggerates differences between layers. The slab's free faces can set its gap. The melt's height is fixed by an assumed volume for each oxide, which the added thickness mostly repeats.", "note": "This is one small glass. Its step scatters from glass to glass by 0.6 to 1.2 V, depending on the layer, so only the mean of many is a prediction. A state's shares are as the DFT code divides it among the atoms, and another division would give other shares.", "zero_of_the_shifts": "The blank only adds HfO₂ to HfO₂, which should shift nothing, yet its vacuum step lies 0.26 ± 0.05 V from that of the stack with no layer, for an unknown cause. So the zero of these shifts is unsure by about that much, and those from the blank were mostly more negative than the measured ones.", "threshold_shift_of_all_cells_V": {"mean": -0.467, "standard_error": 0.073, "cells": 119, "mean_from_the_stack_with_no_layer": -0.19}, "left_out_of_the_mean_because": "the gap was under 0.2 eV", "r2SCAN": {"vacuum_step_hafnia_less_silica_eV": -2.886, "slab_gap_eV": 0.035, "highest_filled_state_shares": {"O": 0.95, "Si": 0.04, "Hf": 0.0, "U": 0.0, "P": 0.0}, "lowest_empty_state_shares": {"O": 0.11, "Si": 0.0, "Hf": 0.0, "U": 0.88, "P": 0.0}, "threshold_shift_V": 1.97, "largest_force_left_eV_per_angstrom": 0.14, "dopants": {"P": {"effective_coordination_number": 3.98, "oxygen_bond_angstrom": 1.536, "share_of_its_oxygens_on_Si": 0.25, "share_of_its_oxygens_on_Hf": 0.5}, "U": {"effective_coordination_number": 4.62, "oxygen_bond_angstrom": 2.024, "share_of_its_oxygens_on_Si": 0.05, "share_of_its_oxygens_on_Hf": 0.58}}, "Si_O_Si_bridges": 43, "oxygens_on_one_Si": 11, "O_O_bonds": 0}, "structure_from_the_learned_potentials": {"cell_angstrom": [10.5, 10.5, 31.0], "elements": "O O O O O O O O O O Si O O Si O Si O Si Si Si O O Si O Si Si O O O O O O O O O Si Si Si Si O O O O Si Si Si Si O O O O O O Si O Si Si Si O Si Si O O O Si O O O O O O O O O Hf O O Hf O O O O Hf Hf O Hf Hf O O O O O O O Hf Hf Hf O O O Hf O O O O Hf O O O O O Hf Hf O O O O Hf O O O Hf Hf O O Hf Hf O O O Hf O Hf O O Hf Hf O Hf O Hf O O O O O O U U P P O O O O P O O O O O O U O O O P O O O O U O O", "tags": "111111010110011001101100110001111110100000001100101011010100010101000000212212122222111121121111122112211112221212222211212122112222211111212211111111111111111111111111111111", "positions_angstrom": [[1.311, 5.386, 11.525], [2.396, 5.569, 15.225], [9.586, 10.28, 11.086], [1.514, 0.501, 9.979], [9.301, 6.065, 11.394], [10.035, 4.05, 13.055], [4.453, 9.65, 7.014], [10.122, 1.607, 13.935], [8.537, 1.467, 6.565], [7.831, 7.619, 9.818], [2.841, 4.866, 11.376], [7.376, 3.233, 5.252], [0.946, 4.693, 7.254], [3.006, 1.632, 13.473], [6.238, 10.156, 10.594], [6.876, 3.673, 9.176], [5.668, 2.308, 6.777], [6.576, 9.521, 17.379], [1.915, 2.033, 10.634], [7.638, 4.477, 6.293], [7.442, 4.848, 10.131], [6.915, 2.142, 9.752], [7.037, 1.801, 6.037], [3.736, 7.984, 9.073], [0.401, 2.684, 13.067], [0.039, 10.366, 9.764], [4.227, 7.091, 6.666], [0.634, 2.072, 6.846], [2.06, 8.692, 7.147], [0.202, 8.566, 12.488], [2.643, 0.465, 14.567], [3.767, 5.798, 10.443], [5.845, 8.705, 16.217], [0.56, 2.327, 11.514], [0.06, 6.372, 13.72], [10.15, 5.696, 7.278], [0.857, 7.769, 13.722], [1.544, 3.213, 7.583], [5.978, 0.838, 9.424], [6.539, 0.26, 5.66], [0.088, 8.867, 8.98], [5.784, 6.479, 8.643], [7.687, 3.846, 7.791], [4.573, 2.698, 7.903], [6.872, 8.608, 10.799], [4.712, 6.93, 9.81], [0.469, 8.68, 7.398], [9.09, 5.178, 6.153], [5.548, 7.667, 10.984], [5.279, 3.87, 8.818], [2.891, 1.171, 11.946], [10.352, 9.984, 6.622], [4.553, 2.138, 13.977], [9.269, 9.362, 12.392], [9.738, 0.863, 8.752], [10.414, 5.456, 12.379], [5.798, 6.813, 7.035], [8.5, 6.121, 9.992], [4.536, 1.378, 8.859], [9.944, 0.983, 7.152], [3.575, 8.362, 7.484], [7.834, 8.652, 12.085], [6.461, 5.6, 6.206], [1.913, 2.836, 13.724], [6.073, 9.755, 6.877], [6.176, 3.786, 15.088], [9.519, 5.755, 8.771], [6.605, 8.215, 6.725], [3.15, 3.108, 7.242], [6.627, 10.364, 8.293], [1.504, 2.949, 9.171], [10.481, 7.232, 6.881], [4.518, 1.46, 23.93], [2.753, 5.515, 21.993], [1.016, 8.181, 25.32], [1.013, 9.435, 23.737], [8.215, 10.427, 19.874], [6.265, 5.596, 24.22], [2.676, 10.45, 22.068], [1.018, 6.709, 23.932], [6.264, 4.222, 25.69], [8.012, 9.437, 23.737], [9.765, 5.598, 24.22], [4.518, 2.929, 25.322], [3.473, 5.083, 12.924], [1.208, 4.199, 21.587], [1.864, 10.013, 16.037], [1.393, 7.89, 20.63], [8.015, 6.712, 23.93], [9.534, 8.262, 21.453], [0.937, 5.435, 19.992], [1.019, 4.184, 23.74], [7.346, 8.455, 18.359], [6.225, 0.153, 22.1], [9.441, 9.747, 18.27], [5.962, 3.935, 17.138], [8.852, 0.803, 15.172], [2.767, 1.782, 25.747], [2.765, 4.223, 25.698], [0.296, 10.418, 19.726], [9.4, 1.572, 20.422], [9.761, 1.783, 25.747], [2.768, 7.033, 25.748], [6.236, 5.168, 22.105], [4.808, 5.745, 20.119], [7.971, 4.553, 21.632], [1.944, 2.833, 16.876], [6.265, 9.473, 25.695], [8.016, 1.465, 23.921], [4.516, 6.712, 23.928], [3.847, 7.799, 21.665], [9.763, 0.347, 24.221], [6.447, 6.938, 19.389], [6.264, 7.03, 25.747], [9.766, 7.033, 25.746], [4.522, 9.436, 23.735], [4.513, 4.184, 23.739], [2.765, 0.347, 24.22], [0.45, 2.525, 21.077], [3.061, 2.927, 21.882], [1.015, 1.46, 23.937], [10.018, 6.819, 20.131], [4.517, 8.181, 25.32], [9.671, 0.254, 22.106], [2.766, 9.474, 25.689], [8.016, 2.931, 25.316], [4.503, 9.656, 21.604], [4.617, 7.604, 18.584], [8.016, 4.189, 23.734], [6.27, 1.78, 25.744], [8.015, 8.181, 25.321], [9.764, 4.224, 25.691], [6.268, 0.344, 24.219], [8.13, 5.953, 20.044], [7.916, 2.745, 20.987], [0.858, 9.653, 21.495], [7.86, 9.448, 21.589], [9.872, 5.295, 22.044], [1.016, 2.933, 25.324], [9.99, 7.896, 18.503], [2.766, 5.595, 24.224], [9.761, 9.474, 25.692], [4.125, 4.753, 17.05], [3.623, 9.475, 19.723], [6.357, 8.297, 20.925], [6.26, 6.028, 17.407], [4.558, 6.574, 14.546], [4.542, 7.076, 16.63], [4.438, 3.396, 20.736], [5.741, 2.291, 14.966], [4.019, 0.148, 18.798], [5.62, 3.491, 19.277], [0.892, 8.581, 15.081], [3.156, 8.384, 16.346], [2.878, 4.018, 19.543], [9.212, 3.258, 17.489], [2.451, 7.323, 13.395], [9.553, 2.124, 18.492], [2.318, 6.33, 17.978], [8.949, 9.847, 13.895], [6.913, 1.401, 14.565], [10.446, 10.498, 16.657], [3.063, 6.712, 20.234], [7.848, 10.43, 16.938], [10.268, 4.374, 17.6], [5.462, 10.377, 18.247], [3.176, 6.098, 14.031], [3.0, 3.345, 10.99], [5.334, 2.044, 16.452], [3.01, 0.306, 17.691], [9.114, 2.659, 16.115], [2.015, 4.53, 17.388], [7.851, 3.842, 17.886], [4.197, 1.278, 19.826]]}, "structure_after_r2SCAN": {"cell_angstrom": [10.5, 10.5, 31.0], "elements": "O O O O O O O O O O Si O O Si O Si O Si Si Si O O Si O Si Si O O O O O O O O O Si Si Si Si O O O O Si Si Si Si O O O O O O Si O Si Si Si O Si Si O O O Si O O O O O O O O O Hf O O Hf O O O O Hf Hf O Hf Hf O O O O O O O Hf Hf Hf O O O Hf O O O O Hf O O O O O Hf Hf O O O O Hf O O O Hf Hf O O Hf Hf O O O Hf O Hf O O Hf Hf O Hf O Hf O O O O O O U U P P O O O O P O O O O O O U O O O P O O O O U O O", "tags": "111111010110011001101100110001111110100000001100101011010100010101000000212212122222111121121111122112211112221212222211212122112222211111212211111111111111111111111111111111", "positions_angstrom": [[1.329, 5.423, 11.55], [2.411, 6.084, 14.989], [9.442, 10.377, 10.964], [1.475, 0.514, 10.017], [9.302, 5.897, 11.456], [10.324, 4.05, 13.284], [4.453, 9.65, 7.014], [10.878, 1.585, 14.316], [8.537, 1.467, 6.565], [7.865, 7.591, 9.953], [2.858, 4.95, 11.327], [7.376, 3.233, 5.252], [0.946, 4.693, 7.254], [3.378, 1.802, 13.204], [6.204, 10.137, 10.588], [6.876, 3.673, 9.176], [5.668, 2.308, 6.777], [6.462, 10.033, 17.14], [1.955, 2.05, 10.604], [7.638, 4.477, 6.293], [7.434, 4.838, 10.145], [6.917, 2.139, 9.757], [7.037, 1.801, 6.037], [3.736, 7.984, 9.073], [0.773, 2.73, 13.2], [0.014, 10.36, 9.737], [4.227, 7.091, 6.666], [0.634, 2.072, 6.846], [2.06, 8.692, 7.147], [0.02, 8.652, 12.314], [3.086, 0.652, 14.314], [3.739, 5.808, 10.324], [5.728, 9.179, 16.008], [0.691, 2.289, 11.663], [0.109, 6.527, 13.675], [10.15, 5.696, 7.278], [0.824, 7.969, 13.507], [1.544, 3.213, 7.583], [5.978, 0.838, 9.424], [6.539, 0.26, 5.66], [0.088, 8.867, 8.98], [5.784, 6.479, 8.643], [7.687, 3.846, 7.791], [4.573, 2.698, 7.903], [6.837, 8.601, 10.845], [4.72, 6.943, 9.785], [0.469, 8.68, 7.398], [9.09, 5.178, 6.153], [5.526, 7.642, 11.006], [5.279, 3.87, 8.818], [3.117, 1.253, 11.72], [10.352, 9.984, 6.622], [4.896, 2.42, 13.556], [9.148, 9.536, 12.294], [9.738, 0.863, 8.752], [10.471, 5.447, 12.45], [5.798, 6.813, 7.035], [8.522, 6.076, 10.033], [4.536, 1.378, 8.859], [9.944, 0.983, 7.152], [3.575, 8.362, 7.484], [7.736, 8.748, 12.186], [6.461, 5.6, 6.206], [2.337, 3.026, 13.567], [6.073, 9.755, 6.877], [6.299, 4.26, 14.676], [9.519, 5.755, 8.771], [6.605, 8.215, 6.725], [3.15, 3.108, 7.242], [6.627, 10.364, 8.293], [1.504, 2.949, 9.171], [10.481, 7.232, 6.881], [4.364, 2.052, 23.709], [2.567, 6.109, 21.775], [0.862, 8.773, 25.099], [0.859, 10.027, 23.516], [8.063, 11.008, 19.652], [6.111, 6.188, 23.998], [2.553, 10.997, 21.837], [0.864, 7.301, 23.711], [6.11, 4.813, 25.469], [7.858, 10.029, 23.516], [9.612, 6.19, 23.998], [4.364, 3.521, 25.1], [3.57, 5.368, 12.816], [1.049, 4.749, 21.418], [1.731, 10.56, 15.565], [1.27, 8.464, 20.422], [7.861, 7.304, 23.708], [9.391, 8.841, 21.247], [0.874, 5.988, 19.797], [0.865, 4.775, 23.519], [7.208, 8.993, 18.173], [6.054, 0.731, 21.856], [9.299, 10.167, 18.105], [5.991, 4.49, 16.699], [8.982, 1.155, 15.07], [2.614, 2.374, 25.526], [2.611, 4.814, 25.477], [0.13, 10.967, 19.508], [9.238, 2.162, 20.148], [9.607, 2.375, 25.526], [2.614, 7.625, 25.526], [6.14, 5.822, 21.869], [4.662, 6.188, 19.855], [7.832, 5.121, 21.421], [1.926, 3.292, 16.471], [6.111, 10.065, 25.474], [7.862, 2.056, 23.7], [4.362, 7.303, 23.707], [3.769, 8.291, 21.337], [9.609, 0.939, 23.999], [6.296, 7.469, 19.208], [6.11, 7.622, 25.525], [9.612, 7.624, 25.524], [4.368, 10.028, 23.514], [4.359, 4.776, 23.518], [2.611, 0.939, 23.998], [0.288, 3.1, 20.858], [3.014, 3.545, 21.432], [0.861, 2.051, 23.716], [9.896, 7.346, 19.989], [4.363, 8.773, 25.098], [9.514, 0.857, 21.874], [2.612, 10.066, 25.467], [7.862, 3.523, 25.095], [4.379, 10.164, 21.392], [4.475, 8.174, 18.415], [7.862, 4.781, 23.513], [6.116, 2.372, 25.523], [7.861, 8.773, 25.1], [9.61, 4.816, 25.47], [6.114, 0.936, 23.998], [8.006, 6.498, 19.825], [7.739, 3.324, 20.73], [0.707, 10.232, 21.27], [7.721, 10.047, 21.372], [9.743, 5.875, 21.818], [0.862, 3.524, 25.103], [9.858, 8.333, 18.33], [2.613, 6.186, 24.003], [9.607, 10.066, 25.471], [4.116, 5.187, 16.617], [3.525, 10.152, 19.495], [6.242, 8.858, 20.72], [6.088, 6.59, 17.215], [4.544, 7.098, 14.307], [4.377, 7.598, 16.426], [4.366, 3.899, 20.21], [5.984, 2.735, 14.607], [3.863, 0.695, 18.414], [5.604, 3.992, 18.799], [0.9, 8.965, 14.751], [3.043, 8.886, 16.092], [2.813, 4.528, 19.078], [9.22, 3.818, 17.131], [2.411, 7.62, 13.044], [9.416, 2.771, 18.253], [2.328, 6.799, 17.666], [8.983, 10.328, 13.685], [7.204, 1.9, 14.285], [10.339, 10.815, 16.523], [2.885, 7.208, 19.977], [7.768, 10.897, 16.695], [10.327, 4.881, 17.236], [5.332, 10.928, 17.939], [3.228, 6.514, 13.762], [2.991, 3.432, 10.937], [5.516, 2.53, 16.082], [2.852, 0.729, 17.307], [9.189, 3.099, 15.812], [2.024, 4.99, 16.986], [7.892, 4.54, 17.38], [3.97, 1.984, 19.251]]}, "run_times": ["melt and quench of 2 cells with the learned potential PET-MAD, 64 runs (174 atoms): 2,369 to 5,615 s each on 4 vCPUs (AMD EPYC, Intel Xeon).", "r²SCAN relaxation, 128 runs (174 atoms): 483 to 8,116 s each on 16 vCPUs (AMD EPYC, Intel Xeon).", "HSE06 single point, 4 runs (174 atoms): 619 to 844 s each on 16 vCPUs (AMD EPYC)."]}